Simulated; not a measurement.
{"formula": "Cu2TiTe3", "space_group": "C2/m", "property": "point defect", "of": {"defect": "interstitial Cu"}, "method": {"name": "r²SCAN supercell at one k-point, searched from several starting structures in PBEsol, corrected for its size, and set against HSE06's band edges", "program": "VASP 6.6.1, with our DFT code for the band edges and the permittivity, and pydefect 0.10.1 for the correction", "known_error": "This sort of defect wasn't checked systematically, but donors' levels deeper than 0.1 eV were 0.4 eV from measured ones on average, and anion vacancies' 0.6 eV; formation energies were 0.5 eV off for Schottky and Frenkel pairs, nearly all in halides, and a like calculation of neutral oxygen vacancies was 0.8 eV off; those tests had no host whose gap r²SCAN closes."}, "notes": ["Charges from +3 to −1 were calculated, in a supercell of 48 atoms whose images lie 10.8 Å apart. There, at one mean-value k-point, away from Γ, VASP relaxed twelve defect structures with PBEsol, and then, with r²SCAN, the best at each charge that the defect held. A relaxation stops, often at its first step in the second functional, once it is predicted to gain under 4 meV more in the first or 8 meV in the second, and that gain is counted. One that runs out of steps may have up to 50 meV left. The size correction (after Kumagai and Oba) uses a static permittivity of 14 to 35 by axis, from our DFT code's perturbation theory with r²SCAN. That functional gives this crystal next to no gap, so the permittivity is a rough one, from a coarse k-mesh that avoids the points of high symmetry.", "Where Cu has a partly filled d or f shell, its levels are less sure, since r²SCAN misplaces such a shell.", "The remaining notes are on the crystal's structure and ground state.", "r²SCAN puts Cu's and Ag's filled d levels too high, so such a compound's gap is typically 0.6 to 1.1 eV too narrow, and can close."], "caution": "Some of these results are doubtful; see the notes after them.", "values": {"host_band_gap_eV": 0.4, "stable_charges": [1, 0], "transition_levels": [{"charges": "+1/0", "above_valence_band_eV": 0.2, "below_conduction_band_eV": 0.2}], "formation_energy_with_fermi_level_at_valence_band_top_eV": {"+1": 0.4, "0": 0.59, "-1": 1.22}, "formation_energy_with_fermi_level_in_mid_gap_eV": 0.59, "growth_for_these_energies": {"favours_the_defect": "most", "chemical_potentials_from_elements_at_0_K_eV": {"Cu": 0.0}, "in_equilibrium_with": ["elemental Cu"]}, "opposite_growth": {"chemical_potentials_from_elements_at_0_K_eV": {"Cu": -0.23}, "in_equilibrium_with": ["elemental Te", "solid TiTe₂ from the Materials Project"], "adds_to_formation_energy_eV": 0.23}, "unpaired_electrons": {"+1": 0, "0": 1}}, "structure": {"cell": {"a": 19.987, "b": 4.003, "c": 7.179, "beta": 97.69}, "sites": [["Cu", "4i", 0.0456, 0, 0.1521], ["Cu", "4i", 0.2852, 0, 0.575], ["Ti", "4i", 0.3537, 0, 0.9393], ["Te", "4i", 0.0859, 0, 0.8317], ["Te", "4i", 0.2481, 0, 0.2117], ["Te", "4i", 0.4158, 0, 0.6369]], "relaxed_in": "r²SCAN", "starting_structure": "a measured one from the Crystallography Open Database"}, "ground_state": {"method": "r²SCAN", "program": "our DFT code", "energy_above_hull_meV_per_atom": 0, "magnetic_order": "none"}, "notes_on_the_results": {"notes": ["Aligned by the mean electrostatic potential, HSE06's valence-band top lies 0.25 eV below r²SCAN's, and its conduction-band bottom 0.11 eV above r²SCAN's, whose gap is 0.04 eV with the supercell's settings. Since its bands meet or nearly do, r²SCAN's edges needn't be the same states as HSE06's, so whatever rests on them is rough. Spin–orbit coupling is left out, and may narrow that gap by up to a few tenths of an eV. Unless it is said below, a deep level stays put while those edges move, so its depth changes by that edge's shift.", "No negative state was found to be stable in the gap (though the crossing (0/−1) lies only 0.23 eV inside the conduction band).", "At a charge of +1, it has 2 Cu at 2.67 Å and 6 Te at 2.74 to 3.00 Å. At a charge of 0, with one unpaired electron and 38% of the atoms' spin on one Ti, it has 4 Cu at 2.45 to 2.52 Å, 2 Ti at 2.73 to 3.18 Å and 3 Te at 2.74 to 2.77 Å.", "At a charge of +1 the defect can capture an electron from the conduction-band bottom, which frees 0.20 eV. Its luminescence isn't settled, since with the atoms held the charge of 0 didn't stay on the defect, so these numbers are only for information. The atoms then rearrange, by 29.6 amu^½ Å in mass-weighted distance, and give 0.22 eV to phonons, which is more than that, so it gives off no light. An atom moves by 1.5 Å or more, so that distance is too long if a like site lies nearer. By the forces that set off that motion, the phonons' mean energy is 5 meV, and so the Huang–Rhys factor is 49. The two states' parabolas cross 0.00 eV up, which is the classical barrier to capture without light. Any error in HSE06's gap passes into these energies.", "At a charge of −1, where it isn't stable, the last carriers may be the band's own, which only so small a cell holds near the defect. The level (+1/0) lies inside r²SCAN's own valence band, and would leave the gap if it moved with that edge to HSE06's. Each charge's spin was chosen at a k-point that splits degenerate levels, and in PBEsol unless another came close there, so a higher one may be the true one. Only its likeliest places were calculated, so a lower one may have been missed. Only the nearest neighbours are listed, so longer bonds may be left out.", "The remaining notes are on the crystal's structure and ground state.", "Spin–orbit coupling takes the ground state's density of states at the Fermi level from 0.03 to 0.06 per eV per atom."]}, "run_times": {"this_property": ["Our DFT code, r²SCAN single point (12 atoms, 36 k-points): 7 s on 4 vCPUs (Intel Xeon 6975P-C).", "Our DFT code, HSE06 single point with band energies, 4 runs (12 atoms, 64 k-points): from 3.5 min (bands at 11 k-points) to 7.4 min (bands at 9 k-points) on 16 vCPUs, summing to 22 min.", "Our DFT code, HSE06 single point (12 atoms, 64 k-points): 2.6 min on 16 vCPUs (AMD EPYC).", "Our DFT code, r²SCAN single point with band energies (12 atoms, 80 k-points, bands at 4 k-points): 19 s on 4 vCPUs (AMD EPYC).", "Our DFT code, r²SCAN DFPT permittivity and Born charges with their ground state (12 atoms, 36 k-points): 3.2 min on 16 vCPUs (AMD EPYC).", "Our DFT code, r²SCAN DFPT Γ-point phonons with their ground state (12 atoms, 36 k-points): 15 min on 16 vCPUs (AMD EPYC).", "pydefect, finite-size charge corrections, 13 runs: 2 to 3 s each on 4 vCPUs, summing to 33 s.", "Its runs, timed or not, include those on the perfect crystal, and any on an element, but not those behind its hull of competing phases."]}}